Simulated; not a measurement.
{"formula": "Sr2Rh3IrSb4", "space_group": "P-4m2", "property": "surface energy and work function", "of": {"face": "(1 0 1)", "terminations": ["half a plane of Sr, with IrSb at 1.05 Å beneath it as cut", "half a plane of Sr, with RhSb at 1.05 Å beneath it as cut"]}, "method": {"name": "r²SCAN on a slab", "program": "dft", "known_error": "In our r²SCAN tests, work functions were 0.2 eV too low on average and up to 0.7 (37 faces of 16 crystals), and five elements' mean surface energies within 21% of measurement; compounds' are untested."}, "notes": ["The surface stress is rough: in our test on one face of a metal, it went from 0.8 to 1.9 N/m with the mesh and the thickness.", "The moments are sizes, for each element's outermost atoms, however deep those lie. Each is within a sphere whose radius is about 0.4 of its atom's shortest bond, so a change in that bond at the face changes the value by that alone.", "The cut leaves half of one plane on each side, and a face that ends in a whole plane can have very different values.", "The cut breaks 13.3 Sr–Rh (3.49 to 3.50 Å), 11.4 Sr–Sb (3.47 to 3.51 Å), 5.7 Rh–Sb (2.63 to 2.66 Å), 5.7 Sr–Ir (3.49 Å), 3.8 Rh–Ir (3.22 Å), 3.8 Sb–Sb (3.22 Å) and 1.9 Ir–Sb (2.66 Å) bonds per nm², for the two new faces together.", "The slab's two sides differ, so its energy and stress are their means, and any pair of numbers is in the order of the terminations.", "The slab is bare and stoichiometric. A learned potential (PET-OMat) chose its cut and starting positions, from which r²SCAN relaxed it, with its middle held. A reconstruction may have been missed, and no other thickness was tried.", "The values leave out spin–orbit coupling.", "The remaining notes are on the crystal's structure and ground state.", "The magnetic orders were compared without spin–orbit coupling, which is strong on Rh, and can change which is lowest."], "caution": "Some of these results are doubtful; see the notes after them.", "structure": {"cell": {"a": 4.559, "c": 10.622}, "sites": [["Sr", "2g", 0, 0.5, 0.249], ["Rh", "1a", 0, 0, 0], ["Rh", "2g", 0, 0.5, 0.623], ["Ir", "1b", 0.5, 0.5, 0], ["Sb", "1c", 0.5, 0.5, 0.5], ["Sb", "1d", 0, 0, 0.5], ["Sb", "2g", 0, 0.5, 0.8708]], "relaxed_in": "r²SCAN", "starting_structure": "a calculated one from the Alexandria database", "slab": {"atoms": 60, "thickness_A": 12.6, "surface_cell": {"a": 4.56, "b": 23.12, "gamma": 90.0}}}, "values": {"mean_surface_energy_J_per_m2": 0.86, "work_function_eV": [3.13, 3.09], "mean_tensile_surface_stress_averaged_over_directions_N_per_m": 1.0, "outer_atoms_move_out_from_slab_middle_A": [{"Sr": -0.27}, {"Sr": -0.29}], "moment_within_spheres_of_topmost_atoms_μB": [{"Rh": 0.0}, {"Rh": 0.0}], "their_moment_within_spheres_in_the_crystal_μB": [{"Rh": 0.01}, {"Rh": 0.34}]}, "ground_state": {"method": "r²SCAN", "program": "dft", "energy_above_hull_meV_per_atom": 12, "magnetic_order": "antiferromagnetic", "kind_of_order_is_decided_in_this_method": false}, "notes_on_the_results": {"notes": ["The slab loses the crystal's weak moments, of up to 0.34 μB, so its energy is counted from the crystal without them. A run can lose moments even where they would lower its energy, so a slab with moments may be lower.", "Another cut of this face gives 0.88 J/m², as the mean of its two sides.", "The remaining notes are on the crystal's structure and ground state.", "The magnetic order is undecided, since the lowest states are too close to rank with confidence. DFT often gives a metal weak moments that the real one lacks, so this one's may not be real."]}, "run_times": {"this_property": ["The learned potential PET-OMat, first guess at the structure, which DFT may not use (20 atoms): 11 s on 4 vCPUs (AMD EPYC).", "The learned potential PET-OMat, screening and relaxations of candidate slabs, 3 runs (at most 96 atoms): from 57 s (1 face) to 3.0 min (9 faces) on 16 vCPUs (AMD EPYC), summing to 5.0 min.", "r²SCAN relaxation in a fixed cell, 8 runs (spin-polarised, cell with vacuum): from 89 s (20 atoms, 64 k-points, 5 steps) to 7.5 min (60 atoms, 16 k-points, 5 steps) on 16 vCPUs, summing to 40 min.", "r²SCAN single point, 11 runs: from 37 s (20 atoms, 540 k-points) to 7.6 min (40 atoms, 288 k-points, spin-polarised) on 16 vCPUs, summing to 41 min.", "Together these used 23 vCPU-hours.", "These runs were for 5 cuts of its faces together."]}}